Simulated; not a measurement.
{"formula": "KCaAlTe3", "space_group": "Cmcm", "property": "relaxed structure and formation energy", "method": {"name": "r²SCAN+rVV10", "program": "dft"}, "notes": ["A learned potential took the relaxation's first steps, and DFT finished it. No distortion of lower symmetry was looked for, except any that an order of spins or orbitals brings, so the crystal may be unstable against one.", "The values with spin–orbit coupling rest on a further run, with no atom moved. All the others leave it out.", "The hull is built from a list of measured and predicted phases of these elements, in the same method. Most of those were relaxed by a learned potential and then loosely by DFT, which in a few left the potential's cell as it was.", "A label such as Te1 counts that element's sites, in the structure's order.", "The formation energy is relative to bcc K, fcc Ca, fcc Al and trigonal Te.", "Our list of phases has no other structure of this formula, so none was compared.", "The gap in r²SCAN+rVV10 is typically 20 to 30% too narrow, by our tests.", "With spin–orbit coupling a gap in r²SCAN+rVV10 is usually too narrow, so it needn't be nearer the real one than the gap without."], "structure": {"cell": {"a": 4.368, "b": 15.488, "c": 12.083}, "sites": [["K", "4c", 0, 0.2534, 0.25], ["Ca", "4a", 0, 0, 0], ["Al", "4c", 0, 0.5443, 0.25], ["Te", "4c", 0, 0.9359, 0.25], ["Te", "8f", 0, 0.3645, 0.5718]], "relaxed_in": "r²SCAN+rVV10", "before_relaxation": {"source": "a calculated one from the Alexandria database", "space_group": "Cmcm", "cell": {"a": 4.403, "b": 16.041, "c": 12.311}, "sites": [["K", "4c", 0, 0.2483, 0.25], ["Ca", "4a", 0, 0, 0], ["Al", "4c", 0, 0.5407, 0.25], ["Te", "4c", 0, 0.9354, 0.25], ["Te", "8f", 0, 0.3698, 0.5742]]}}, "values": {"formation_energy_eV_per_atom": -1.242, "energy_above_hull_meV_per_atom": 35, "cohesive_energy_eV_per_atom": 3.64, "band_gap_eV": 1.63, "gap_is_direct": true, "least_direct_gap_eV": 1.63, "density_g_per_cm3": 3.97, "volume_Å3_per_atom": 34.06, "magnetic_order": "none", "formation_energy_with_spin_orbit_eV_per_atom": -1.234, "band_gap_with_spin_orbit_eV": 1.5, "least_direct_gap_with_spin_orbit_eV": 1.5, "dimensions_of_bonding": 3, "is_polar": false, "nearest_neighbours_Å": {"Al–Te": 2.58, "Ca–Te": 3.15, "K–Te": 3.57}, "neighbours": {"K": "8 Te (6 at 3.57 and 2 at 4.25 Å) and 2 Al at 3.91 Å [1 more Te at 4.92 Å]", "Ca": "6 Te (4 at 3.15 and 2 at 3.18 Å) [CaTe₆ octahedron, angles 87 to 93°]", "Al": "4 Te (2 at 2.58 and 2 at 2.76 Å) [AlTe₄ tetrahedron, angles 105 to 113°]", "Te1": "2 Al at 2.76 Å (105° apart), 2 Ca at 3.18 Å and 2 K at 3.57 Å", "Te2": "1 Al at 2.58 Å, 2 Ca at 3.15 Å and 3 K (2 at 3.57 and 1 at 4.25 Å)"}, "shortest_distances_of_other_pairs_Å": {"Ca–Al": 3.79}, "lowest_mixture_of_other_formulas": [{"formula": "KAlTe2", "space_group": "I4/mcm", "share_of_atoms": 0.667, "formation_energy_eV_per_atom": -0.953, "structure_is_from": "the Materials Project"}, {"formula": "CaTe", "space_group": "Fm-3m", "share_of_atoms": 0.333, "formation_energy_eV_per_atom": -1.927, "structure_is_from": "the Materials Project"}], "energy_above_that_mixture_meV_per_atom": 35}, "notes_on_the_results": {"notes": ["Through its 6 Te, Ca shares edges with 2 Ca and 4 Al, and corners with 2 Ca (Ca–Te–Ca 144°). Through its 4 Te, Al shares edges with 4 Ca, and corners with 2 Al (Al–Te–Al 105°). That count leaves out K.", "No moments survive from a start with parallel spins.", "The band gap is direct, at Γ."], "on_the_method": {"known_error": "On compounds with a large volume per atom in our tests, it missed measured formation enthalpies by 0.06 eV per atom and volumes by 1.7% on average. Its competing phases and elements may have used any of our builds. Put on one zero, their energies agreed within 0.13 meV per atom in nine of ten, but about one magnetic run in fifty ended in another state."}}, "run_times": {"relaxation_and_ground_state": ["The learned potential PET-MAD, first guess at the structure, which DFT may not use (12 atoms): 10 s on 4 vCPUs (Intel Xeon).", "r²SCAN+rVV10 single point, 3 runs (12 atoms): from 5 s (20 k-points) to 24 s (120 k-points) on 4 vCPUs, summing to 42 s.", "r²SCAN+rVV10 relaxation (12 atoms, 24 k-points, 7 steps): 38 s on 4 vCPUs (Intel Xeon).", "r²SCAN+rVV10 single point with band energies (12 atoms, 24 k-points, bands at 49 k-points): 12 s on 16 vCPUs (Intel Xeon).", "r²SCAN+rVV10 single point with band energies (12 atoms, 24 k-points, bands at 4 k-points): 6 s on 4 vCPUs (AMD EPYC).", "r²SCAN+rVV10+SOC single point with band energies, 2 runs (12 atoms, 20 k-points): 14 s (with a search for the band edges over many further k-points) and 16 s (bands at 8 k-points) on 16 vCPUs (Intel Xeon).", "Together these used 18 vCPU-minutes."]}}